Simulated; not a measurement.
{"formula": "La8CoRuIr2", "space_group": "P2/m", "property": "relaxed structure and formation energy", "method": {"name": "r²SCAN", "program": "our DFT code", "known_error": "On alloys and other crystals with few anions or none in our tests, it missed measured formation enthalpies by 0.05 eV per atom and volumes by 1.5% on average. Its competing phases and elements may have used any of our builds. Put on one zero, their energies agreed within 0.13 meV per atom in nine of ten, but about one magnetic run in fifty ended in another state."}, "notes": ["A learned potential took the relaxation's first steps, and DFT finished it. No distortion of lower symmetry was looked for, except any that an order of spins or orbitals brings, so the crystal may be unstable against one.", "The values with spin–orbit coupling rest on a further run, with no atom moved. All the others leave it out. In our tests on six compounds, our DFT code and VASP differed by 0.01 eV per atom on average in the coupling's effect on the formation energy.", "The hull is built from a list of measured and predicted phases of these elements, in the same method. Most of those were relaxed by a learned potential and then loosely by DFT, which in a few left the potential's cell as it was.", "In our tests the cohesive energies of 22 transition metals missed by 0.4 eV per atom on average, and a compound carries its elements' errors in proportion.", "The states at the Fermi level are averaged over about 0.1 eV.", "A label such as La1 counts that element's sites, in the structure's order.", "Our list of phases has no other structure of this formula, so none was compared.", "r²SCAN puts the magnetic metals Cr, Fe and Co too low in energy beside many of their compounds, so one that has been made can seem unstable, most of all where that element is among its competing phases. In our tests, the formation energies of CoSb, Co₂P, Zr₂Co, HfCo₂, FeGe, FeSi and Cr₃Si lay about 0.1 to 0.2 eV per atom above measured ones, but those of Pt's alloys with Cr or Fe (CrPt₃, FePt, FePt₃ and Fe₃Pt) lay about as far below."], "values": {"formation_energy_eV_per_atom": -0.401, "energy_above_hull_meV_per_atom": 47, "cohesive_energy_eV_per_atom": 5.13, "band_gap_eV": 0.0, "states_at_fermi_level_per_eV_per_atom": 0.73, "unenhanced_sommerfeld_coefficient_mJ_per_K2_per_mol_of_atoms": 1.73, "density_g_per_cm3": 7.07, "volume_Å3_per_atom": 32.41, "magnetic_order": "none", "formation_energy_with_spin_orbit_eV_per_atom": -0.387, "band_gap_with_spin_orbit_eV": 0.0, "states_at_fermi_level_with_spin_orbit_per_eV_per_atom": 0.75, "dimensions_of_bonding": 3, "is_polar": false, "nearest_neighbours_Å": {"La–Co": 2.76, "La–Ru": 2.82, "La–Ir": 2.85}, "neighbours": {"La1": "2 Ir at 2.85 Å, 1 Co at 2.92 Å and 9 La at 3.81 to 4.13 Å", "La2": "2 Ir at 2.86 Å, 1 Ru at 2.92 Å and 11 La at 3.79 to 4.26 Å", "La3": "1 Co at 2.76 Å, 1 Ru at 2.82 Å, 1 Ir at 2.95 Å and 10 La at 3.61 to 4.18 Å", "Co": "6 La (4 at 2.76 and 2 at 2.92 Å) [octahedron, angles 82 to 98°]", "Ru": "6 La (4 at 2.82 and 2 at 2.92 Å) [octahedron, angles 79 to 101°]", "Ir": "6 La (2 at 2.85, 2 at 2.86 and 2 at 2.95 Å) [octahedron, angles 83 to 97°]"}, "lowest_mixture_of_other_formulas": [{"formula": "La7Ir3", "space_group": "P6_3mc", "share_of_atoms": 0.556, "formation_energy_eV_per_atom": -0.635, "structure_is_from": "the Materials Project"}, {"formula": "La2Ru", "space_group": "Pnma", "share_of_atoms": 0.208, "formation_energy_eV_per_atom": -0.319, "structure_is_from": "OQMD"}, {"formula": "LaCo", "space_group": "P6_3/mmc", "share_of_atoms": 0.167, "formation_energy_eV_per_atom": -0.07, "structure_is_from": "our own calculations"}, {"formula": "La4Ru", "space_group": "I4_1/amd", "share_of_atoms": 0.069, "formation_energy_eV_per_atom": -0.244, "structure_is_from": "Alexandria"}], "energy_above_that_mixture_meV_per_atom": 47}, "structure": {"cell": {"a": 6.733, "b": 8.526, "c": 6.774, "beta": 90.73}, "sites": [["La", "2m", 0.2847, 0, 0.6792], ["La", "2n", 0.2845, 0.5, 0.6775], ["La", "4o", 0.2068, 0.2451, 0.1718], ["Co", "1a", 0, 0, 0], ["Ru", "1b", 0, 0.5, 0], ["Ir", "2l", 0.5, 0.2487, 0.5]], "relaxed_in": "r²SCAN", "before_relaxation": {"source": "a calculated one from the Alexandria database", "space_group": "P2/m", "cell": {"a": 6.703, "b": 8.541, "c": 6.802, "beta": 90.25}, "sites": [["La", "2m", 0.2759, 0, 0.6781], ["La", "2n", 0.2767, 0.5, 0.6745], ["La", "4o", 0.2157, 0.2462, 0.1705], ["Co", "1a", 0, 0, 0], ["Ru", "1b", 0, 0.5, 0], ["Ir", "2l", 0.5, 0.2481, 0.5]]}}, "notes_on_the_results": {"notes": ["The formation energy is relative to double hcp La, ferromagnetic fcc Co (lower in r²SCAN than its usual form), hcp Ru and fcc Ir.", "No lower state came from starting with parallel spins."]}, "run_times": {"relaxation_and_ground_state": ["The learned potential PET-OMat, first guess at the structure, which DFT may not use (12 atoms): 10 s on 4 vCPUs (AMD EPYC).", "Our DFT code, r²SCAN single point, 2 runs (12 atoms): 29 s (96 k-points, light settings) and 56 s (36 k-points, spin-polarised) on 4 vCPUs (AMD EPYC).", "Our DFT code, r²SCAN single point, 3 runs (12 atoms): from 14 s (240 k-points) to 23 s (96 k-points, spin-polarised, light settings) on 16 vCPUs (AMD EPYC), summing to 60 s.", "Our DFT code, r²SCAN relaxation (12 atoms, 96 k-points, 6 steps): 29 s on 16 vCPUs (AMD EPYC).", "Our DFT code, r²SCAN single point with band energies (12 atoms, 108 k-points, bands at 204 k-points): 30 s on 16 vCPUs (AMD EPYC).", "Our DFT code, r²SCAN single point with density of states (12 atoms, 54 k-points, 432-point k-mesh for the density of states): 18 s on 16 vCPUs (AMD EPYC).", "Our DFT code, r²SCAN+SOC single point with density of states (12 atoms, 54 k-points, 432-point k-mesh for the density of states): 2.2 min on 16 vCPUs (AMD EPYC).", "Together these used 79 vCPU-minutes."]}}